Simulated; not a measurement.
{"material": "amorphous Si₆₁Zr₃₉ oxide", "family": "optical oxide films and glasses", "design": {"base": "Si", "second": "Zr", "second_percent": 39, "third": null, "third_percent": 0, "fourth": null, "fourth_percent": 0}, "nominal_atomic_percent": {"O": 66.67, "Si": 20.33, "Zr": 13.0}, "method": "The learned potential PET-MAD-S 1.6 cooled 6 melts of about 100 atoms (starting temperature 3700 to 4200 K) at 82 to 93 K/ps, with its pressure corrected to DFT's, to 45% of their starting temperature, and then to 300 K in a few ps. r²SCAN+rVV10 then relaxed each glass's atoms and volume at 0 K. Springs kept the hot anions from pairing. So fast a quench leaves more disorder than a real glass has, and the composition may really crystallise or unmix. VASP then calculated the cells in r²SCAN+rVV10 at one k-point, without spin. A cell counts as relaxed if no force is over 0.15 eV/Å. A learned potential proposes how the ions follow a strain or a field, and directions in which it slides are pinned. That can leave one cell's modulus a fifth too high. The moduli are Voigt's averages, an upper bound. Neighbours are counted within 1.32 times the cation's usual distance to its three nearest anions, and their means are over the cations. The mean bond length averages each kind of bond's median. The formation energy is from the elements' crystals and molecules, whose runs had their own cutoff and k-meshes, with no correction. The electrons' responses are plain r²SCAN's. The spectrum is of independent electrons on a finer mesh, with the empty bands raised by HSE06's shift. Tauc's line is fitted where α is 30,000 to 200,000 per cm, and no gap is given where it ends well below the cells' lowest transitions. The index is at 633 nm, from ε∞ in a finite field, with that spectrum's dispersion.", "check_against_measurements": {"summary": "Against measurements on dense films and bulk glasses of oxides and oxynitrides, this method's mean error, and its root-mean-square error in a change, were: density 1% low and 5% (45 cases); Young's modulus 18% low and 21% (29 cases); index 1% high and 3% (34 cases); dielectric constant κ 3% low and 37% (76 cases); Tauc gap 13% low and 23% (31 cases, and 1 with no value). Over amorphous materials of all sorts, they were 1% high and 2% for 50 bond lengths, and 1% high and 13% for 53 coordination numbers. No formation energy or thermal conductivity was compared.", "properties": {"density": {"bar": "met", "least_change_taken_as_resolved": "12%"}, "Young's modulus": {"bar": "missed, with an error in a change of 21% (23% among films), against a bar of 11% and 64% for predicting no change", "least_change_taken_as_resolved": "26%"}, "refractive index": {"bar": "missed, with an error in a change of 4.1% among films, against a bar of 3.5% and 19% for predicting no change", "least_change_taken_as_resolved": "7%"}, "dielectric constant κ": {"bar": "missed, with an error in a change of 37% (45% among films), against a bar of 15% and 90% for predicting no change", "least_change_taken_as_resolved": "57%"}, "Tauc gap": {"bar": "missed, with an error in a change of 23%, against a bar of 9% and 39% for predicting no change", "least_change_taken_as_resolved": "26%"}, "mean bond length": {"bar": "missed, with an error in a change of 2.7% among films, against a bar of 2% and 22% for predicting no change", "least_change_taken_as_resolved": "4%"}, "mean coordination number": {"bar": "missed, with an error in a change of 13% (15% among films), against a bar of 10% and 69% for predicting no change", "least_change_taken_as_resolved": "17%"}}}, "known_limit": "In the comparison with measurements, five of nine films with much La or Zr had a calculated κ of 1.6 to 1.8 times the measured one, though two of LaLuO₃ had a third too little. So a rise in κ that comes from adding either may not be real.", "density_g_per_cm3": {"mean": 3.358, "standard_error": 0.03, "cells": 6}, "youngs_modulus_gpa": {"mean": 75.871, "standard_error": 3.518, "cells": 6}, "refractive_index": {"mean": 1.728, "standard_error": 0.009, "cells": 4}, "static_dielectric_constant": {"mean": 8.425, "standard_error": 0.222, "cells": 4}, "tauc_gap_ev": {"mean": 5.766, "standard_error": 0.1, "cells": 4}, "mean_coordination": {"mean": 4.715, "standard_error": 0.018, "cells": 6}, "mean_bond_length_angstrom": {"mean": 1.856, "standard_error": 0.005, "cells": 6}, "formation_energy_ev_per_atom": {"mean": -3.195, "standard_error": 0.003, "cells": 6}, "reuss_lower_bound_on_youngs_modulus_gpa": 62.351, "neighbours": {"O": {"Si": {"number": 1.22, "median_distance_angstrom": 1.622}, "Zr": {"number": 1.138, "median_distance_angstrom": 2.106}}, "Si": {"O": {"number": 4.0, "median_distance_angstrom": 1.622}}, "Zr": {"O": {"number": 5.833, "median_distance_angstrom": 2.106}}}, "spectrum": {"note": "Near and below the gap it includes the defect states that so fast a quench leaves.", "photon_energy_ev": [4.8, 5.3, 5.8, 6.3, 6.8, 7.3, 7.8, 8.3, 8.8], "epsilon_2": [0.0, 0.001, 0.044, 0.329, 1.182, 2.029, 2.424, 2.443, 2.402]}, "notes_on_the_results": {"remarks": ["HSE06's highest filled and lowest empty levels at Γ, which may be a defect's, lie 5.48, 5.65, 5.39, 5.40 eV apart in the cells. It puts the six levels on each side of the gap 1.20 eV further apart, on average, than r²SCAN does.", "Tauc's line is fitted to the cells' mean r²SCAN spectrum of independent electrons, raised by that much, where α is 30,000 to 200,000 cm⁻¹. α first reaches 10,000 cm⁻¹ at 5.90 eV and 100,000 cm⁻¹ at 6.55 eV.", "The cells' own indices are 1.737, 1.704, 1.746, 1.723, and those cells' mean density is 3.372 g/cm³."]}, "run_times": ["melt and quench on the learned potential PET-MAD-S 1.6 (with VASP's single points, to correct its pressure), 6 runs (99 to 102 atoms): 6,514 to 7,518 s each on 4 vCPUs (AMD EPYC).", "r²SCAN+rVV10 relaxation in VASP, 6 runs (99 to 102 atoms): 287 to 1,110 s each on 16 vCPUs (AMD EPYC, Intel Xeon).", "r²SCAN response to a field in VASP, 4 runs (99 to 102 atoms): 1,153 to 2,102 s each on 16 vCPUs (AMD EPYC, Intel Xeon).", "r²SCAN+rVV10 force constants in VASP, 4 runs (99 to 102 atoms): 569 to 837 s each on 16 vCPUs (AMD EPYC, Intel Xeon).", "r²SCAN+rVV10 elastic constants in VASP, 6 runs (99 to 102 atoms): 693 to 1,354 s each on 16 vCPUs (AMD EPYC, Intel Xeon).", "HSE06 levels in VASP, 4 runs (99 to 102 atoms): 165 to 218 s each on 16 vCPUs (Intel Xeon).", "r²SCAN optical spectrum in VASP, 4 runs (99 to 102 atoms): 631 to 1,020 s each on 16 vCPUs (AMD EPYC, Intel Xeon)."]}